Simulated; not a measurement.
{"formula": "BaCuHg2F8", "space_group": "P-1", "property": "magnetic ground state among collinear orders", "method": {"name": "r²SCAN", "program": "dft", "known_error": "On insulators without a U in our tests, it told rightly whether a magnet has a net moment or is an antiferromagnet in 124 of 135, missed measured ordered moments by 0.4 μB on average, and gave an order to 9 of 22 that really have none. Its competing phases and elements may have used any of our builds. Put on one zero, their energies agreed within 0.13 meV per atom in nine of ten, but about one magnetic run in fifty ended in another state."}, "notes": ["The moments are spins alone, and a site's is that within a sphere whose radius is about 0.4 of its atom's shortest bond.", "A label such as F2 counts that element's sites, in the structure's order.", "The values with spin–orbit coupling rest on a further run, with no atom moved and the spins started along c. All the others leave it out."], "caution": "Some of these results are doubtful; see the notes after them.", "values": {"magnetic_order": "antiferromagnetic", "kind_of_order_is_decided_in_this_method": true, "net_moment_μB_per_formula_unit": 0.0, "site_moments_μB": {"Cu": [0.75, -0.75], "F2": [0.06, -0.06], "F3": [0.06, -0.06]}, "with_spin_orbit": {"sizes_of_spin_moments_μB": {"Cu": 0.74}}, "without_it_on_the_same_k_points": {"sizes_of_spin_moments_μB": {"Cu": 0.75}}, "list_of_orders": [{"order": "the ground state's order (spins opposed in none of the Cu–Cu pairs at 4.31 Å, all at 5.50 Å and all at 7.81 Å)", "energy_meV_per_magnetic_atom": -1.1}, {"order": "spins opposed in none of the Cu–Cu pairs at 4.31 Å, all at 5.50 Å and none at 7.81 Å", "energy_meV_per_magnetic_atom": -1.1}, {"order": "spins opposed in all of the Cu–Cu pairs at 4.31 Å, none at 5.50 Å and none at 7.81 Å", "energy_meV_per_magnetic_atom": -0.9}, {"order": "spins opposed in all of the Cu–Cu pairs at 4.31 Å, none at 5.50 Å and all at 7.81 Å", "energy_meV_per_magnetic_atom": -0.9}, {"order": "parallel spins", "energy_meV_per_magnetic_atom": 0}]}, "structure": {"cell": {"a": 4.305, "b": 5.498, "c": 7.809, "alpha": 90, "beta": 84.56, "gamma": 87.07}, "sites": [["Ba", "1a", 0, 0, 0], ["Cu", "1b", 0, 0, 0.5], ["Hg", "2i", 0.445, 0.497, 0.2631], ["F", "2i", 0.0685, 0.357, 0.7581], ["F", "2i", 0.1879, 0.1279, 0.2982], ["F", "2i", 0.3274, 0.7486, 0.5051], ["F", "2i", 0.4966, 0.2662, 0.0047]], "relaxed_in": "r²SCAN", "starting_structure": "a calculated one from the Alexandria database"}, "ground_state": {"method": "r²SCAN", "program": "dft", "energy_above_hull_meV_per_atom": 60}, "notes_on_the_results": {"notes": ["By their coarse meshes of k-points, the list's energies can be several meV off.", "Spins are parallel out to 4.31 Å, and opposed in all of the Cu–Cu pairs at 5.50 Å and in all at 6.81 Å. The spins form alternating (0 1 −1) layers, 4.5 Å apart.", "This is the lowest state found from nine collinear starts. The list's distances and energies, per Cu, are from rougher runs with fewer k-points, on the structure relaxed from parallel spins. With the full k-points, and relaxed only where that promised a gain, this state lies 1.1 meV per Cu below parallel spins. Relaxing this order promised next to no gain, so its structure is the one to which the parallel start relaxed. The list leaves out further states, from 0.0 up.", "Without a U, the gap in r²SCAN of a compound with moments on an open d shell can be several times too narrow."]}}